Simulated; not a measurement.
{"formula": "Na2LiVBr6", "space_group": "R3", "property": "band gap", "method": {"name": "HSE06, without phonons or spin–orbit coupling", "program": "dft", "known_error": "In our tests on 44 magnetic insulators of 3d metals, HSE06 missed the measured gap, mostly an edge of absorption, by 0.7 eV on average, and was usually too wide."}, "notes": ["Excitations within a partly filled d shell can absorb light far below this gap.", "The remaining notes are on the crystal's structure and ground state.", "r²SCAN+U+rVV10 can choose the wrong magnetic order, or give one to a crystal that really has none."], "caution": "The crystal's structure or ground state is in some doubt; see the notes after the results.", "values": {"band_gap_eV": 2.62, "gap_type": "direct", "valence_top_at": "Γ", "conduction_bottom_at": "Γ", "least_direct_gap_eV": 2.62, "sizes_of_the_largest_moments_within_atomic_spheres_μB": {"V": 1.85}}, "structure": {"cell": {"a": 7.023, "c": 18.125}, "sites": [["Na", "3a", 0, 0, 0], ["Na", "3a", 0, 0, 0.491], ["Li", "3a", 0, 0, 0.2061], ["V", "3a", 0, 0, 0.6954], ["Br", "9b", 0.0118, 0.3925, 0.4406], ["Br", "9b", 0.058, 0.705, 0.278]], "relaxed_in": "r²SCAN+U+rVV10 (U = 1 eV on V)", "starting_structure": "a calculated one from the Alexandria database"}, "ground_state": {"method": "r²SCAN+U+rVV10", "program": "dft", "energy_above_hull_meV_per_atom": 41, "band_gap_eV": 1.35, "magnetic_order": "ferromagnetic"}, "notes_on_the_results": {"notes": ["Both edges belong to the majority spin.", "The remaining notes are on the crystal's structure and ground state.", "Started from a learned potential's guess instead, DFT relaxes the crystal into another form, with space group R3 and 27.30 Å³ per atom, which is 11 meV per atom lower, and which the energy above the hull doesn't count.", "The spins lie 7.0 Å or more apart and hardly couple, so they would be paramagnetic at all but the lowest temperatures."]}, "run_times": {"this_property": ["HSE06 single point with band energies (10 atoms, 3×3×3 k-mesh, bands at 4 k-points, spin-polarised): 36 s on 16 vCPUs (Intel Xeon)."]}}